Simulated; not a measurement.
{"formula": "LiEuGdSe3", "space_group": "C2/m", "property": "magnetic ground state among collinear orders", "method": {"name": "r²SCAN+rVV10", "program": "dft", "known_error": "On compounds whose moments are Eu's in our tests, it told rightly whether a magnet has a net moment or is an antiferromagnet in 40 of 65, gave a net moment to 25 of the 51 antiferromagnets, and gave moments to all 6 that have no magnetic order. Its competing phases and elements may have used any of our builds. Put on one zero, their energies agreed within 0.13 meV per atom in nine of ten, but about one magnetic run in fifty ended in another state."}, "notes": ["The moments are spins alone, and a site's is that within a sphere whose radius is about 0.4 of its atom's shortest bond.", "A label such as Se1 counts that element's sites, in the structure's order.", "r²SCAN can make the volume of a compound of divalent Eu 5% too small."], "caution": "Some of these results are doubtful; see the notes after them.", "structure": {"cell": {"a": 17.634, "b": 4.083, "c": 8.52, "beta": 104.23}, "sites": [["Li", "4i", 0.0011, 0, 0.6984], ["Eu", "4i", 0.3663, 0, 0.9333], ["Gd", "4i", 0.3333, 0, 0.4079], ["Se", "2a", 0, 0, 0], ["Se", "2d", 0, 0.5, 0.5], ["Se", "4i", 0.1657, 0, 0.3515], ["Se", "4i", 0.1772, 0, 0.829]], "relaxed_in": "r²SCAN+rVV10", "starting_structure": "a calculated one from the Open Quantum Materials Database"}, "values": {"magnetic_order": "antiferromagnetic", "kind_of_order_is_decided_in_this_method": false, "net_moment_μB_per_formula_unit": 0.0, "site_moments_μB": {"Eu": [6.82, -6.82], "Gd": [6.99, -6.99], "Se1": [0.05, -0.05], "Se4": [0.05, -0.05]}, "list_of_orders": [{"order": "the ground state's order (spins opposed in all of the Gd–Gd pairs at 4.19 Å, none of the Eu–Gd pairs at 4.22 Å, all at 4.37 Å, none of the Eu–Eu pairs at 4.57 Å, all of the Gd–Gd pairs at 5.70 Å, none of the Eu–Gd pairs at 5.88 Å and all at 5.98 Å)", "energy_meV_per_magnetic_atom": -0.5}, {"order": "spins opposed in all of the Gd–Gd pairs at 4.19 Å, none of the Eu–Gd pairs at 4.22 Å, none at 4.37 Å, none of the Eu–Eu pairs at 4.57 Å, none of the Gd–Gd pairs at 5.70 Å, none of the Eu–Gd pairs at 5.88 Å and none at 5.98 Å", "energy_meV_per_magnetic_atom": -0.3}, {"order": "spins opposed in all of the Gd–Gd pairs at 4.19 Å, none of the Eu–Gd pairs at 4.22 Å, none at 4.37 Å, all of the Eu–Eu pairs at 4.57 Å, all of the Gd–Gd pairs at 5.70 Å, none of the Eu–Gd pairs at 5.88 Å and none at 5.98 Å", "energy_meV_per_magnetic_atom": 0.0}, {"order": "parallel spins", "energy_meV_per_magnetic_atom": 0}, {"order": "spins opposed in all of the Gd–Gd pairs at 4.19 Å, all of the Eu–Gd pairs at 4.22 Å, all at 4.37 Å, all of the Eu–Eu pairs at 4.57 Å, all of the Gd–Gd pairs at 5.70 Å, all of the Eu–Gd pairs at 5.88 Å and all at 5.98 Å", "energy_meV_per_magnetic_atom": 2.1}, {"order": "Eu opposed to Gd (spins opposed in none of the Gd–Gd pairs at 4.19 Å, all of the Eu–Gd pairs at 4.22 Å, all at 4.37 Å, none of the Eu–Eu pairs at 4.57 Å, none of the Gd–Gd pairs at 5.70 Å, all of the Eu–Gd pairs at 5.88 Å and all at 5.98 Å)", "energy_meV_per_magnetic_atom": 5.0}]}, "ground_state": {"method": "r²SCAN+rVV10", "program": "dft", "energy_above_hull_meV_per_atom": 11}, "notes_on_the_results": {"notes": ["By their coarse meshes of k-points, the list's energies can be several meV off.", "The magnetic order is undecided, since the lowest states are too close to rank with confidence. One of them has a net moment of 14.0 μB per formula unit, and the values are for another. Spins are parallel out to 4.08 Å, and opposed in all of the Gd–Gd pairs at 4.19 Å and in none of the Eu–Gd pairs at 4.22 Å. The pairs that Se bridges at over 140° are Gd–Se–Gd at 5.70 Å (180°), all opposed; Eu–Se–Gd at 5.88 Å (162°) and 5.98 Å (170°), half opposed; and Eu–Se–Eu at 6.13 Å (180°), all parallel.", "This is the lowest state found from 26 collinear starts. The list's distances and energies, per Eu or Gd atom, are from rougher runs with fewer k-points, on the structure relaxed from parallel spins. With the full k-points, and relaxed only where that promised a gain, this state lies 0.3 meV per Eu or Gd atom below parallel spins. Relaxing this order promised next to no gain, so its structure is the one to which the parallel start relaxed. The list leaves out further states, from +0.1 up.", "r²SCAN puts europium's filled 4f states too high, which often closes a gap. In that functional the crystal's electrons nearly fill whole bands, so the real one may well be a semiconductor.", "r²SCAN+rVV10 can choose the wrong magnetic order in a metal."]}}